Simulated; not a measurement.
{"formula": "EuBiV2O8", "space_group": "I-4m2", "property": "band gap", "method": {"name": "HSE06, without phonons or spin–orbit coupling", "program": "dft", "known_error": "We have no test on trivalent europium, whose empty 4f level may set the gap, and in our tests on three chalcogenides of divalent europium, whose gaps start from 4f levels, HSE06 was 1 to 1.5 eV narrower than the measured gap."}, "notes": ["Whether the gap is direct is judged in the zone of the magnetic cell, which is twice as large as the crystal's primitive cell and folds its bands.", "Spin–orbit coupling, which is left out, splits a partly filled f shell, and may change this gap markedly.", "The remaining notes are on the crystal's structure and ground state.", "r²SCAN puts Eu's filled 4f levels too high, which narrows the gap of a compound of divalent Eu or closes it, and its volume can be 5% too small. It also binds trivalent Eu too weakly, by about 0.6 eV for each Eu atom beyond its usual error, in our test against measurement.", "r²SCAN can choose the wrong magnetic order, or give one to a crystal that really has none."], "caution": "The crystal's structure or ground state is in some doubt; see the notes after the results.", "structure": {"cell": {"a": 7.284, "c": 6.401}, "sites": [["Eu", "2a", 0, 0, 0], ["Bi", "2c", 0, 0.5, 0.25], ["V", "2b", 0, 0, 0.5], ["V", "2d", 0, 0.5, 0.75], ["O", "8i", 0.1799, 0, 0.6714], ["O", "8i", 0.3185, 0, 0.0798]], "relaxed_in": "r²SCAN", "starting_structure": "a calculated one from the Materials Project"}, "values": {"band_gap_eV": 2.84, "gap_type": "direct", "least_direct_gap_eV": 2.84, "band_gap_with_spin_orbit_eV": null}, "measured": ["Measured on EuV2BiO8 (alloy, I41/amd): band gap 2.64 eV (diffuse reflectance)."], "ground_state": {"method": "r²SCAN", "program": "dft", "energy_above_hull_meV_per_atom": 2, "band_gap_eV": 0.42, "band_gap_with_spin_orbit_eV": 0.42, "magnetic_order": "antiferromagnetic", "kind_of_order_is_decided_in_this_method": false}, "notes_on_the_results": {"notes": ["HSE06 with spin–orbit coupling isn't set up here for magnets. The change that the coupling makes in r²SCAN would leave a gap of 2.84 eV, but what it does to this partly filled shell there needn't hold in HSE06.", "The remaining notes are on the crystal's structure and ground state.", "Its Eu has a moment of about 6 μB, which marks it as trivalent, or nearly so. The real trivalent ion has no moment in its ground state, since its orbital moment, which is left out here, cancels its spin. r²SCAN also puts its one empty majority-spin 4f level at or just above the Fermi level, which closes any real gap or makes it far too narrow.", "The magnetic order is undecided, since the states that were compared may fill their orbitals differently."]}, "run_times": {"this_property": ["HSE06 single point with band energies (24 atoms, 24 k-points, bands at 4 k-points, spin-polarised): 1.8 min on 16 vCPUs (Intel Xeon)."]}}